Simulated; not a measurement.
{"pair": "O–Zr", "atomic_numbers": [8, 40], "series": ["Short-range repulsion between O and another atom", "Short-range repulsion between Zr and another atom"], "about": "The energy of two neutral atoms as they're pushed together, over that of the separate atoms in the same method. It sets how an ion scatters and slows in plasma etching, sputtering and implantation. Each value is that of the lowest electronic state found with the nuclei at rest. A real collision can be too fast to stay in that state, and can eject electrons, and in a solid the neighbours change the last few eV.", "method": "All-electron calculations in PySCF, spin-unrestricted, with scalar relativity (spin-free X2C), Gaussian nuclei, density fitting and no spin–orbit coupling. The basis is Dyall's uncontracted all-electron triple-zeta one, to which we added even-tempered diffuse functions, and d and f functions in its gaps. It has no counterpoise correction. Of the functionals, r²SCAN is the main one, and only ωB97M-V has a term for dispersion.", "search": "At each distance r²SCAN searched the spins and the numbers of filled σ, π, δ and φ orbitals, in the like double-zeta basis, with real orbitals and the symmetry C2v. It moved one electron at a time, tried the neighbouring distances' configurations and orbitals, and tried opposite spins on the two atoms. The other methods ranked up to twelve of its configurations within 2 eV of its lowest, in that basis. Its own lowest few and each of theirs were then run in the triple-zeta basis, where each method gives its lowest. They all start from r²SCAN's orbitals, so they can miss a state that it puts higher or lacks, as where Hartree–Fock would part the two spins further, or slide into another of the same symmetry. No solution's stability was tested, so one may be a saddle point, and too high. For each free atom, up to eight within 2 eV were run in every method. A d-block atom was also run from every high-spin filling of its s and d orbitals, and of their hybrids. Under about 100 eV, Hartree–Fock then made a like search of its own for the pair, and gives the lower of its two results. MP2 and CCSD(T) weren't run on that search's states.", "correlated_methods": "CCSD(T) is unrestricted MP2 in the triple-zeta basis, plus the difference between CCSD(T) and MP2 in the double-zeta one, without its highest empty orbitals. For the pair it's the lowest over the configurations that are lowest in r²SCAN, ωB97M-V or MP2. A run with an amplitude over 0.6 has broken down, and isn't counted, for the pair or for an atom. CCSD(T) also needs the same Hartree–Fock determinant in both bases. So under 100 eV it isn't given where a jump in the difference between their MP2 correlation energies suggests otherwise, as at about 0.2% of points. MP2 and CCSD(T) correlate the outer 28 of the 48 electrons, and are given only at distances where a gap still lies between those and the rest. In MP2 tests of four heavy pairs that freeze shallow shells, that raised the repulsion by up to 4% at 20 to 110 eV, and by up to 16% at a few eV.", "formulas": "ZBL, Kr–C and Molière aren't calculations of this pair. They're the general screened Coulomb formulas that simulators of sputtering and implantation use, with the last two on Firsov's screening length, as in SDTrimSP's manual (Mutzke et al., report IPP 2019-02).", "numerical_checks": "A sample of 89 pairs was searched again, about twice as widely. Atoms with open d shells are the hardest to search, and there is one such atom in 39 of those pairs, and two in 14. Of the sample's 1845 distances, the second search was over 0.05 eV lower at 5 (at worst by 0.08 eV, for Mg–La at 2.2 Å, or 4% of its energy of 2.11 eV), and the first at 4 (at worst by 0.12 eV, for Br–Zr at 2 Å, or 7.1% of its energy of -1.67 eV). At 24 test geometries of 12 pairs, a much finer grid, exact integrals on the same density, and dropping fewer nearly dependent functions each moved r²SCAN's repulsion by at most 0.004 eV, and at most 0.7%.", "lab_check": "This sort of pair hasn't been checked against measurements, which we have only for pairs of noble gases. Pairs of noble gases missed our check against 26 curves of 14 pairs, which were fitted to the scattering of fast beams between 1954 and 1974, and mostly come from one review (Leonas, Sov. Phys. Usp. 15, 266 (1973)). At the middles of those curves, from 0.4 to 78 eV, r²SCAN's closest approach is off by a mean 5.4% (the mark was 5%, the signed mean is +3.7% and the worst 13%), CCSD(T)'s by 5.4% and the ZBL formula's by 9.7%. In its changes between pairs, of a mean 0.61 Å, r²SCAN is off by 21% (the mark was a third), with the right sign in 219 of the 222 over 0.1 Å.", "doubts": ["CCSD(T) puts the free Zr atom's configuration that is lowest in r²SCAN 0.7 eV over another. So the two methods' curves end in unlike atoms, and r²SCAN's last few eV are less sure, as are the formulas' errors against them.", "Some of these results are doubtful; see the notes after them."], "free_atoms_in_r²SCAN": {"O": {"spin": 2, "highest_filled_level_eV": -7.9}, "Zr": {"spin": 4, "highest_filled_level_eV": -3.19, "spin_in_other_methods": {"LDA": 2, "ωB97M-V": 2, "Hartree–Fock": 2, "MP2": 2, "CCSD(T)": 2}}}, "energies_eV": [{"distance_Å": 0.15, "r²SCAN": 10534.3, "LDA": 10522.7, "PBE0": 10531.7, "ωB97M-V": 10534.4, "Hartree–Fock": 10539.5, "ZBL": 10698.2, "Kr–C": 10639.5, "Molière": 10208.4}, {"distance_Å": 0.2, "r²SCAN": 6188.9, "LDA": 6177.0, "PBE0": 6187.0, "ωB97M-V": 6189.6, "Hartree–Fock": 6197.2, "ZBL": 6153.0, "Kr–C": 6155.0, "Molière": 5951.4}, {"distance_Å": 0.25, "r²SCAN": 3930.6, "LDA": 3920.9, "PBE0": 3929.8, "ωB97M-V": 3932.1, "Hartree–Fock": 3940.6, "ZBL": 3843.1, "Kr–C": 3883.6, "Molière": 3817.3}, {"distance_Å": 0.3, "r²SCAN": 2582.5, "LDA": 2574.4, "PBE0": 2581.6, "ωB97M-V": 2583.3, "Hartree–Fock": 2589.8, "MP2": 2584.5, "CCSD(T)": 2585.6, "ZBL": 2537.1, "Kr–C": 2591.9, "Molière": 2612.3}, {"distance_Å": 0.35, "r²SCAN": 1756.4, "LDA": 1749.1, "PBE0": 1755.4, "ωB97M-V": 1756.8, "Hartree–Fock": 1762.0, "MP2": 1757.0, "CCSD(T)": 1758.0, "ZBL": 1745.0, "Kr–C": 1799.6, "Molière": 1871.5}, {"distance_Å": 0.4, "r²SCAN": 1235.8, "LDA": 1229.4, "PBE0": 1235.1, "ωB97M-V": 1236.3, "Hartree–Fock": 1240.9, "MP2": 1236.3, "CCSD(T)": 1237.2, "ZBL": 1239.1, "Kr–C": 1287.3, "Molière": 1386.1}, {"distance_Å": 0.45, "r²SCAN": 897.1, "LDA": 891.2, "PBE0": 896.5, "ωB97M-V": 897.9, "Hartree–Fock": 902.1, "MP2": 897.7, "CCSD(T)": 898.6, "ZBL": 903.0, "Kr–C": 942.8, "Molière": 1052.1}, {"distance_Å": 0.5, "r²SCAN": 667.9, "LDA": 662.4, "PBE0": 667.3, "ωB97M-V": 668.7, "Hartree–Fock": 672.8, "MP2": 668.4, "CCSD(T)": 669.4, "ZBL": 672.2, "Kr–C": 704.0, "Molière": 813.3}, {"distance_Å": 0.6, "r²SCAN": 383.4, "LDA": 378.8, "PBE0": 382.8, "ωB97M-V": 383.8, "Hartree–Fock": 387.6, "MP2": 383.5, "CCSD(T)": 384.3, "ZBL": 391.8, "Kr–C": 411.5, "Molière": 505.5}, {"distance_Å": 0.7, "r²SCAN": 218.1, "LDA": 214.4, "PBE0": 217.7, "ωB97M-V": 218.5, "Hartree–Fock": 221.8, "MP2": 218.3, "CCSD(T)": 218.9, "ZBL": 240.5, "Kr–C": 252.7, "Molière": 325.5}, {"distance_Å": 0.8, "r²SCAN": 122.0, "LDA": 118.9, "PBE0": 121.6, "ωB97M-V": 122.3, "Hartree–Fock": 125.2, "MP2": 122.0, "CCSD(T)": 122.8, "ZBL": 153.4, "Kr–C": 161.2, "Molière": 214.7}, {"distance_Å": 0.9, "r²SCAN": 67.4, "LDA": 64.74, "PBE0": 66.93, "ωB97M-V": 67.44, "Hartree–Fock": 69.95, "MP2": 67.14, "CCSD(T)": 67.82, "ZBL": 100.8, "Kr–C": 106.0, "Molière": 144.1}, {"distance_Å": 1.0, "r²SCAN": 36.09, "LDA": 33.69, "PBE0": 35.68, "ωB97M-V": 36.12, "Hartree–Fock": 38.67, "MP2": 35.89, "CCSD(T)": 36.58, "ZBL": 67.81, "Kr–C": 71.3, "Molière": 97.92}, {"distance_Å": 1.1, "r²SCAN": 17.87, "LDA": 15.65, "PBE0": 17.53, "ωB97M-V": 17.93, "Hartree–Fock": 20.61, "MP2": 17.72, "CCSD(T)": 18.42, "ZBL": 46.54, "Kr–C": 48.86, "Molière": 67.25}, {"distance_Å": 1.2, "r²SCAN": 6.92, "LDA": 4.798, "PBE0": 6.657, "ωB97M-V": 7.013, "Hartree–Fock": 9.874, "MP2": 6.581, "CCSD(T)": 7.246, "ZBL": 32.49, "Kr–C": 33.97, "Molière": 46.58}, {"distance_Å": 1.3, "r²SCAN": 0.171, "LDA": -1.949, "PBE0": -0.006, "ωB97M-V": 0.146, "Hartree–Fock": 3.35, "MP2": -0.429, "CCSD(T)": 0.321, "ZBL": 23.03, "Kr–C": 23.89, "Molière": 32.49}, {"distance_Å": 1.4, "r²SCAN": -3.955, "LDA": -6.09, "PBE0": -4.051, "ωB97M-V": -3.987, "Hartree–Fock": -0.601, "MP2": -4.721, "CCSD(T)": -3.899, "ZBL": 16.55, "Kr–C": 16.96, "Molière": 22.8}, {"distance_Å": 1.5, "r²SCAN": -6.345, "LDA": -8.485, "PBE0": -6.398, "ωB97M-V": -6.329, "Hartree–Fock": -2.872, "MP2": -7.057, "CCSD(T)": -6.302, "ZBL": 12.05, "Kr–C": 12.13, "Molière": 16.08}], "closest_approach": {"about": "The turning point of a head-on collision with that energy in the centre-of-mass frame, by interpolating each method's energies.", "values": [{"energy_eV": 1, "distance_Å": {"r²SCAN": 1.285, "LDA": 1.25, "PBE0": 1.281, "ωB97M-V": 1.284, "Hartree–Fock": 1.353, "MP2": 1.275, "CCSD(T)": 1.288, "ZBL": 2.429, "Kr–C": 2.292, "Molière": 2.334}, "formulas'_errors_in_%_of_r²SCAN's_distance": {"ZBL": 89.1, "Kr–C": 78.4, "Molière": 81.6}, "of_the_methods_but_Hartree–Fock": {"spread_in_%_of_r²SCAN's_distance": 2.9, "against_ZBL": "all stop the atoms closer together"}}, {"energy_eV": 3, "distance_Å": {"r²SCAN": 1.252, "LDA": 1.222, "PBE0": 1.249, "ωB97M-V": 1.252, "Hartree–Fock": 1.307, "MP2": 1.245, "CCSD(T)": 1.255, "ZBL": 1.986, "Kr–C": 1.935, "Molière": 1.997}, "formulas'_errors_in_%_of_r²SCAN's_distance": {"ZBL": 58.6, "Kr–C": 54.6, "Molière": 59.5}, "of_the_methods_but_Hartree–Fock": {"spread_in_%_of_r²SCAN's_distance": 2.6, "against_ZBL": "all stop the atoms closer together"}}, {"energy_eV": 10, "distance_Å": {"r²SCAN": 1.167, "LDA": 1.146, "PBE0": 1.164, "ωB97M-V": 1.168, "Hartree–Fock": 1.198, "MP2": 1.164, "CCSD(T)": 1.171, "ZBL": 1.561, "Kr–C": 1.559, "Molière": 1.638}, "formulas'_errors_in_%_of_r²SCAN's_distance": {"ZBL": 33.8, "Kr–C": 33.6, "Molière": 40.4}, "of_the_methods_but_Hartree–Fock": {"spread_in_%_of_r²SCAN's_distance": 2.1, "against_ZBL": "all stop the atoms closer together"}}, {"energy_eV": 30, "distance_Å": {"r²SCAN": 1.028, "LDA": 1.017, "PBE0": 1.026, "ωB97M-V": 1.028, "Hartree–Fock": 1.041, "MP2": 1.027, "CCSD(T)": 1.031, "ZBL": 1.223, "Kr–C": 1.235, "Molière": 1.322}, "formulas'_errors_in_%_of_r²SCAN's_distance": {"ZBL": 19.0, "Kr–C": 20.1, "Molière": 28.6}, "of_the_methods_but_Hartree–Fock": {"spread_in_%_of_r²SCAN's_distance": 1.4, "against_ZBL": "all stop the atoms closer together"}}, {"energy_eV": 100, "distance_Å": {"r²SCAN": 0.834, "LDA": 0.829, "PBE0": 0.833, "ωB97M-V": 0.834, "Hartree–Fock": 0.839, "MP2": 0.834, "CCSD(T)": 0.835, "ZBL": 0.902, "Kr–C": 0.914, "Molière": 0.994}, "formulas'_errors_in_%_of_r²SCAN's_distance": {"ZBL": 8.2, "Kr–C": 9.6, "Molière": 19.3}, "of_the_methods_but_Hartree–Fock": {"spread_in_%_of_r²SCAN's_distance": 0.7, "against_ZBL": "all stop the atoms closer together"}}, {"energy_eV": 300, "distance_Å": {"r²SCAN": 0.644, "LDA": 0.641, "PBE0": 0.643, "ωB97M-V": 0.644, "Hartree–Fock": 0.646, "MP2": 0.644, "CCSD(T)": 0.644, "ZBL": 0.654, "Kr–C": 0.664, "Molière": 0.719}, "formulas'_errors_in_%_of_r²SCAN's_distance": {"ZBL": 1.5, "Kr–C": 3.1, "Molière": 11.7}, "of_the_methods_but_Hartree–Fock": {"spread_in_%_of_r²SCAN's_distance": 0.5, "against_ZBL": "all stop the atoms closer together"}}, {"energy_eV": 1000, "distance_Å": {"r²SCAN": 0.4326, "LDA": 0.4316, "PBE0": 0.4325, "ωB97M-V": 0.4327, "Hartree–Fock": 0.4334, "MP2": 0.4326, "CCSD(T)": 0.4328, "ZBL": 0.4335, "Kr–C": 0.4403, "Molière": 0.4596}, "formulas'_errors_in_%_of_r²SCAN's_distance": {"ZBL": 0.2, "Kr–C": 1.8, "Molière": 6.3}, "of_the_methods_but_Hartree–Fock": {"spread_in_%_of_r²SCAN's_distance": 0.3, "against_ZBL": "all stop the atoms closer together"}}, {"energy_eV": 3000, "distance_Å": {"r²SCAN": 0.2817, "LDA": 0.2813, "PBE0": 0.2816, "ωB97M-V": 0.2817, "Hartree–Fock": 0.282, "ZBL": 0.2791, "Kr–C": 0.2813, "Molière": 0.2809}, "formulas'_errors_in_%_of_r²SCAN's_distance": {"ZBL": -0.9, "Kr–C": -0.1, "Molière": -0.3}, "of_the_methods_but_Hartree–Fock": {"spread_in_%_of_r²SCAN's_distance": 0.1, "against_ZBL": "all stop the atoms farther apart"}}]}, "momentum_transfer_cross_section": {"about": "The classical scattering integral of 1 − cos θ over the impact area, at that energy in the centre-of-mass frame, by our own quadrature. A calculated curve counts only where it's positive, so the pair's attraction is left out. The nuclear stopping is the energy that the moving atom loses to one at rest, integrated over the impact area, and so is that area times half its loss in a head-on collision. It's for the elements' mean masses, and leaves out electronic stopping.", "values": [{"energy_eV": 100, "area_Å²": {"r²SCAN": 2.54, "LDA": 2.5, "PBE0": 2.53, "ωB97M-V": 2.54, "Hartree–Fock": 2.57, "MP2": 2.54, "CCSD(T)": 2.54, "ZBL": 3.1, "Kr–C": 3.19, "Molière": 3.74}, "formulas'_errors_in_%_of_r²SCAN's_area": {"ZBL": 22.2, "Kr–C": 25.7, "Molière": 47.5}, "nuclear_stopping": {"O on Zr": {"energy_in_the_laboratory_eV": 118, "eV_Å²": {"r²SCAN": 75.7, "ZBL": 92.6}}, "Zr on O": {"energy_in_the_laboratory_eV": 670, "eV_Å²": {"r²SCAN": 432.0, "ZBL": 528.0}}}}, {"energy_eV": 300, "area_Å²": {"r²SCAN": 1.59, "LDA": 1.57, "PBE0": 1.59, "ωB97M-V": 1.59, "Hartree–Fock": 1.6, "MP2": 1.59, "CCSD(T)": 1.59, "ZBL": 1.69, "Kr–C": 1.75, "Molière": 2.07}, "formulas'_errors_in_%_of_r²SCAN's_area": {"ZBL": 6.6, "Kr–C": 10.0, "Molière": 30.4}, "nuclear_stopping": {"O on Zr": {"energy_in_the_laboratory_eV": 353, "eV_Å²": {"r²SCAN": 142.0, "ZBL": 152.0}}, "Zr on O": {"energy_in_the_laboratory_eV": 2011, "eV_Å²": {"r²SCAN": 810.0, "ZBL": 864.0}}}}, {"energy_eV": 1000, "area_Å²": {"r²SCAN": 0.786, "LDA": 0.782, "PBE0": 0.786, "ωB97M-V": 0.787, "Hartree–Fock": 0.79, "MP2": 0.787, "CCSD(T)": 0.787, "ZBL": 0.784, "Kr–C": 0.81, "Molière": 0.919}, "formulas'_errors_in_%_of_r²SCAN's_area": {"ZBL": -0.3, "Kr–C": 3.0, "Molière": 16.9}, "nuclear_stopping": {"O on Zr": {"energy_in_the_laboratory_eV": 1175, "eV_Å²": {"r²SCAN": 235.0, "ZBL": 234.0}}, "Zr on O": {"energy_in_the_laboratory_eV": 6702, "eV_Å²": {"r²SCAN": 1340.0, "ZBL": 1330.0}}}}, {"energy_eV": 3000, "area_Å²": {"r²SCAN": 0.351, "LDA": 0.35, "PBE0": 0.351, "ωB97M-V": 0.351, "Hartree–Fock": 0.352, "ZBL": 0.347, "Kr–C": 0.355, "Molière": 0.371}, "formulas'_errors_in_%_of_r²SCAN's_area": {"ZBL": -1.3, "Kr–C": 1.2, "Molière": 5.8}, "nuclear_stopping": {"O on Zr": {"energy_in_the_laboratory_eV": 3526, "eV_Å²": {"r²SCAN": 314.0, "ZBL": 310.0}}, "Zr on O": {"energy_in_the_laboratory_eV": 20106, "eV_Å²": {"r²SCAN": 1790.0, "ZBL": 1770.0}}}}]}, "electronic_states": {"about": "In r²SCAN. The screening is the energy as a share of the bare nuclei's repulsion. The spin is the excess of electrons with one spin over those with the other, or 2S. Where S² is well over S(S + 1), the determinant mixes several spin states, and its spin needn't be the true ground state's. Other methods' spins are given where their lowest configuration's differs. A dipole is positive if the second atom's end is. The next configuration's energy is over the lowest's, and is given only where one that was run lies within 1 eV. It has to differ in its numbers of σ, π, δ or φ electrons, or of doubly filled orbitals.", "values": [{"distance_Å": 0.15, "screening": 0.343, "electrons": "20 σ, 20 π, 8 δ", "spin": 0, "S²": 0.0, "highest_filled_level_eV": -4.89, "dipole_D": 2.76, "starts_tried": 5}, {"distance_Å": 0.2, "screening": 0.269, "electrons": "20 σ, 20 π, 8 δ", "spin": 0, "S²": 0.0, "highest_filled_level_eV": -4.87, "dipole_D": 2.51, "starts_tried": 8}, {"distance_Å": 0.25, "screening": 0.213, "electrons": "21 σ, 20 π, 7 δ", "spin": 2, "S²": 2.0, "highest_filled_level_eV": -4.33, "dipole_D": 0.22, "starts_tried": 14}, {"distance_Å": 0.3, "screening": 0.168, "electrons": "21 σ, 20 π, 7 δ", "spin": 2, "S²": 2.0, "highest_filled_level_eV": -3.8, "dipole_D": 0.4, "next_configuration_eV": 0.39, "starts_tried": 20}, {"distance_Å": 0.35, "screening": 0.133, "electrons": "21 σ, 20 π, 7 δ", "spin": 2, "S²": 2.0, "highest_filled_level_eV": -3.43, "dipole_D": 0.59, "next_configuration_eV": 0.05, "starts_tried": 14}, {"distance_Å": 0.4, "screening": 0.107, "electrons": "21 σ, 20 π, 7 δ", "spin": 2, "S²": 2.0, "highest_filled_level_eV": -3.28, "dipole_D": 0.92, "next_configuration_eV": 0.2, "starts_tried": 18}, {"distance_Å": 0.45, "screening": 0.0876, "electrons": "21 σ, 20 π, 7 δ", "spin": 2, "S²": 2.0, "highest_filled_level_eV": -3.17, "dipole_D": 1.06, "next_configuration_eV": 0.4, "starts_tried": 18}, {"distance_Å": 0.5, "screening": 0.0725, "electrons": "21 σ, 20 π, 7 δ", "spin": 2, "S²": 2.0, "highest_filled_level_eV": -3.0, "dipole_D": 0.97, "next_configuration_eV": 0.45, "starts_tried": 19}, {"distance_Å": 0.6, "screening": 0.0499, "electrons": "22 σ, 20 π, 6 δ", "spin": 2, "S²": 2.06, "highest_filled_level_eV": -3.36, "dipole_D": 1.4, "next_configuration_eV": 0.04, "starts_tried": 21}, {"distance_Å": 0.7, "screening": 0.0331, "electrons": "22 σ, 20 π, 6 δ", "spin": 0, "S²": 1.01, "highest_filled_level_eV": -3.12, "dipole_D": 0.64, "spin_in_other_methods": {"LDA": 2, "PBE0": 2, "ωB97M-V": 2, "Hartree–Fock": 2, "CCSD(T)": 2}, "next_configuration_eV": 0.8, "starts_tried": 19}, {"distance_Å": 0.8, "screening": 0.0212, "electrons": "22 σ, 20 π, 6 δ", "spin": 0, "S²": 1.01, "highest_filled_level_eV": -1.9, "dipole_D": -0.1, "spin_in_other_methods": {"LDA": 2, "PBE0": 2, "ωB97M-V": 2, "Hartree–Fock": 2, "MP2": 2, "CCSD(T)": 2}, "next_configuration_eV": 0.47, "starts_tried": 18}, {"distance_Å": 0.9, "screening": 0.0132, "electrons": "23 σ, 20 π, 5 δ", "spin": 2, "S²": 2.0, "highest_filled_level_eV": -2.76, "dipole_D": -3.95, "next_configuration_eV": 0.25, "starts_tried": 18}, {"distance_Å": 1.0, "screening": 0.00783, "electrons": "23 σ, 20 π, 5 δ", "spin": 2, "S²": 2.0, "highest_filled_level_eV": -2.93, "dipole_D": -3.29, "next_configuration_eV": 0.76, "starts_tried": 19}, {"distance_Å": 1.1, "screening": 0.00427, "electrons": "23 σ, 20 π, 5 δ", "spin": 2, "S²": 2.0, "highest_filled_level_eV": -3.07, "dipole_D": -2.38, "next_configuration_eV": 1.0, "starts_tried": 17}, {"distance_Å": 1.2, "screening": 0.0018, "electrons": "23 σ, 20 π, 5 δ", "spin": 2, "S²": 2.0, "highest_filled_level_eV": -3.01, "dipole_D": -1.3, "spin_in_other_methods": {"ωB97M-V": 0, "MP2": 0, "CCSD(T)": 0}, "next_configuration_eV": 0.69, "starts_tried": 39}, {"distance_Å": 1.3, "screening": 4.82e-05, "electrons": "23 σ, 20 π, 5 δ", "spin": 2, "S²": 2.0, "highest_filled_level_eV": -3.09, "dipole_D": -0.17, "spin_in_other_methods": {"LDA": 0, "ωB97M-V": 0, "MP2": 0, "CCSD(T)": 0}, "next_configuration_eV": 0.52, "starts_tried": 37}, {"distance_Å": 1.4, "screening": -0.0012, "electrons": "23 σ, 20 π, 5 δ", "spin": 2, "S²": 2.01, "highest_filled_level_eV": -3.26, "dipole_D": 0.92, "spin_in_other_methods": {"LDA": 0, "ωB97M-V": 0, "MP2": 0, "CCSD(T)": 0}, "next_configuration_eV": 0.48, "starts_tried": 37}, {"distance_Å": 1.5, "screening": -0.00207, "electrons": "23 σ, 20 π, 5 δ", "spin": 2, "S²": 2.01, "highest_filled_level_eV": -3.5, "dipole_D": 1.92, "spin_in_other_methods": {"LDA": 0, "PBE0": 0, "ωB97M-V": 0, "MP2": 0, "CCSD(T)": 0}, "next_configuration_eV": 0.02, "starts_tried": 37}]}, "convergence_with_the_basis": [{"distance_Å": 0.3, "r²SCAN_eV": {"double_zeta": 2593.7, "triple_zeta": 2582.5, "quadruple_zeta": 2581.4}, "triple_over_quadruple_in_%": 0.0}, {"distance_Å": 0.6, "r²SCAN_eV": {"double_zeta": 387.0, "triple_zeta": 383.4, "quadruple_zeta": 382.7}, "triple_over_quadruple_in_%": 0.2}, {"distance_Å": 1.0, "r²SCAN_eV": {"double_zeta": 36.67, "triple_zeta": 36.09, "quadruple_zeta": 35.97}, "triple_over_quadruple_in_%": 0.3}, {"distance_Å": 1.2, "r²SCAN_eV": {"double_zeta": 7.093, "triple_zeta": 6.92, "quadruple_zeta": 6.868}, "triple_over_quadruple_in_%": 0.8}], "against_VASP": {"about": "How close VASP's PAW files can come. These are other runs than those above: r²SCAN without spin and with Fermi smearing of 0.3 eV, for the pair and its atoms, so that both codes treat spin and occupations alike. The values are free energies. VASP had its PBE-made files, a cubic box of 11 Å and the stated cutoff. Its error is against PySCF with all electrons, and includes those of its frozen cores, its overlapping spheres, its cutoff and its box, and that of PySCF's basis. The box's reached 3.5% in tests with Cs, at 3 eV. VASP's error is given as a percentage only where the all-electron repulsion is over 3 eV. A null is a run that didn't converge or finish, as VASP's may not where its spheres overlap far.", "values": [{"distance_Å": 0.7, "all_electrons_eV": 216.0, "VASP_eV": {"O and Zr_sv at 400 eV": 188.4, "O_h_GW and Zr_sv_GW at 900 eV": 222.8}, "error_in_%": {"O and Zr_sv at 400 eV": -12.8, "O_h_GW and Zr_sv_GW at 900 eV": 3.2}}, {"distance_Å": 0.8, "all_electrons_eV": 119.6, "VASP_eV": {"O and Zr_sv at 400 eV": 112.1, "O_h_GW and Zr_sv_GW at 900 eV": 123.4}, "error_in_%": {"O and Zr_sv at 400 eV": -6.3, "O_h_GW and Zr_sv_GW at 900 eV": 3.2}}, {"distance_Å": 0.9, "all_electrons_eV": 64.87, "VASP_eV": {"O and Zr_sv at 400 eV": 67.0, "O_h_GW and Zr_sv_GW at 900 eV": 66.55}, "error_in_%": {"O and Zr_sv at 400 eV": 3.3, "O_h_GW and Zr_sv_GW at 900 eV": 2.6}}, {"distance_Å": 1.0, "all_electrons_eV": 33.7, "VASP_eV": {"O and Zr_sv at 400 eV": 37.8, "O_h_GW and Zr_sv_GW at 900 eV": 34.42}, "error_in_%": {"O and Zr_sv at 400 eV": 12.2, "O_h_GW and Zr_sv_GW at 900 eV": 2.2}}, {"distance_Å": 1.1, "all_electrons_eV": 15.51, "VASP_eV": {"O and Zr_sv at 400 eV": 18.89, "O_h_GW and Zr_sv_GW at 900 eV": 15.81}, "error_in_%": {"O and Zr_sv at 400 eV": 21.8, "O_h_GW and Zr_sv_GW at 900 eV": 1.9}}, {"distance_Å": 1.2, "all_electrons_eV": 4.528, "VASP_eV": {"O and Zr_sv at 400 eV": 6.666, "O_h_GW and Zr_sv_GW at 900 eV": 4.633}, "error_in_%": {"O and Zr_sv at 400 eV": 47.2, "O_h_GW and Zr_sv_GW at 900 eV": 2.3}}, {"distance_Å": 1.3, "all_electrons_eV": -2.242, "VASP_eV": {"O and Zr_sv at 400 eV": -1.121, "O_h_GW and Zr_sv_GW at 900 eV": -2.213}}, {"distance_Å": 1.4, "all_electrons_eV": -6.358, "VASP_eV": {"O and Zr_sv at 400 eV": -5.832, "O_h_GW and Zr_sv_GW at 900 eV": -6.363}}, {"distance_Å": 1.5, "all_electrons_eV": -8.708, "VASP_eV": {"O and Zr_sv at 400 eV": -8.462, "O_h_GW and Zr_sv_GW at 900 eV": -8.726}}, {"distance_Å": 1.6, "all_electrons_eV": -9.865, "VASP_eV": {"O and Zr_sv at 400 eV": -9.742, "O_h_GW and Zr_sv_GW at 900 eV": -9.879}}, {"distance_Å": 1.8, "all_electrons_eV": -10.07, "VASP_eV": {"O and Zr_sv at 400 eV": -10.03, "O_h_GW and Zr_sv_GW at 900 eV": -10.07}}, {"distance_Å": 2.0, "all_electrons_eV": -8.94, "VASP_eV": {"O and Zr_sv at 400 eV": -8.932, "O_h_GW and Zr_sv_GW at 900 eV": -8.938}}]}, "notes_on_the_results": {"doubts": ["At 0.7 Å a coupled-cluster amplitude is over 0.25, so one determinant describes the pair poorly, and MP2 and CCSD(T) are less sure there."]}, "run_times": ["a free atom's levels in PySCF, in r²SCAN and then Hartree–Fock, to choose its frozen core, 2 runs (1 atoms): 2 to 7 s each on 16 vCPUs (AMD EPYC).", "all-electron runs of a free atom in PySCF: a search of its configurations in r²SCAN, and then LDA, PBE0, ωB97M-V, Hartree–Fock, MP2 and CCSD(T), 2 runs (1 atoms): 7 to 186 s each on 16 vCPUs (AMD EPYC, Intel Xeon).", "all-electron runs of the pair at each distance in PySCF: a search of its configurations in r²SCAN, and then LDA, PBE0, ωB97M-V, Hartree–Fock, MP2 and CCSD(T) (2 atoms): 2,327 s on 32 vCPUs (Intel Xeon).", "a search of the pair's configurations, in all-electron Hartree–Fock in PySCF (2 atoms): 543 s on 16 vCPUs (AMD EPYC).", "all-electron runs of a free atom in PySCF, from each high-spin filling of its s and d orbitals: r²SCAN, LDA, PBE0, ωB97M-V, Hartree–Fock, MP2 and CCSD(T) (1 atoms): 259 s on 16 vCPUs (AMD EPYC).", "all-electron r²SCAN single points without spin in PySCF, of the pair and its atoms (2 atoms): 87 s on 16 vCPUs (Intel Xeon)."]}